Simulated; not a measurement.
{"formula": "MnPtIrO6", "space_group": "P-31c", "property": "magnetic ground state among collinear orders", "method": {"name": "r²SCAN+U (U = 1.7 eV on Mn)", "program": "dft", "known_error": "On oxides and halides with a U in our tests, it told rightly whether a magnet has a net moment or is an antiferromagnet in 158 of 184, missed measured ordered moments by 0.3 μB on average, and gave an order to 10 of 11 that really have none. Its competing phases and elements may have used any of our builds. Put on one zero, their energies agreed within 0.13 meV per atom in nine of ten, but about one magnetic run in fifty ended in another state."}, "notes": ["The moments are spins alone, and a site's is that within a sphere whose radius is about 0.4 of its atom's shortest bond. That holds only a third to three quarters of a 4d or 5d ion's spin.", "The values with spin–orbit coupling rest on a further run, with no atom moved and the spins started along c. All the others leave it out.", "The polarisation is averaged over about 0.1 eV.", "The magnetic orders were compared without spin–orbit coupling, which is strong on Ir, and can change which is lowest."], "caution": "Some of these results are doubtful; see the notes after them.", "values": {"magnetic_order": "ferrimagnetic", "kind_of_order_is_decided_in_this_method": true, "net_moment_μB_per_formula_unit": 2.0, "magnetisation_T": 0.23, "site_moments_μB": {"Mn": 3.95, "Pt": -0.08, "Ir": -0.85, "O": -0.18}, "spin_polarisation_at_fermi_level_percent": 100, "whole_band_gap_of_the_insulating_spin_eV": 2.41, "with_spin_orbit": {"sizes_of_spin_moments_μB": {"Mn": 3.94, "Ir": 0.77, "O": 0.16}, "net_spin_moment_μB_per_formula_unit": 2.2}, "without_it_on_the_same_k_points": {"sizes_of_spin_moments_μB": {"Mn": 3.95, "Ir": 0.85, "O": 0.18}, "net_spin_moment_μB_per_formula_unit": 2.0}, "list_of_orders": [{"order": "parallel spins on Mn with Ir opposed", "energy_meV_per_magnetic_atom": 0}, {"order": "spins opposed in none of the Mn–Mn pairs at 4.38 Å and 2/3 at 5.12 Å", "energy_meV_per_magnetic_atom": 72}, {"order": "spins opposed in none of the Mn–Mn pairs at 4.38 Å and 1/3 at 5.12 Å", "energy_meV_per_magnetic_atom": 72}, {"order": "spins opposed in all of the Mn–Mn pairs at 4.38 Å and 2/3 at 5.12 Å", "energy_meV_per_magnetic_atom": 94}]}, "structure": {"cell": {"a": 5.12, "c": 8.762}, "sites": [["Mn", "2b", 0, 0, 0], ["Pt", "2c", "1/3", "2/3", 0.25], ["Ir", "2d", "2/3", "1/3", 0.25], ["O", "12i", 0.0072, 0.3537, 0.629]], "relaxed_in": "r²SCAN+U (U = 1.7 eV on Mn)", "starting_structure": "a calculated one from the Alexandria database"}, "ground_state": {"method": "r²SCAN+U", "program": "dft", "energy_above_hull_meV_per_atom": 127}, "notes_on_the_results": {"notes": ["By their coarse meshes of k-points, the list's energies can be several meV off.", "Spins are opposed in all of the Ir–Mn pairs at 3.68 Å and in none of the Mn–Mn pairs at 4.38 Å.", "This is the lowest state found from 16 collinear starts. The list's distances and energies, per Mn or Ir atom, are from rougher runs with fewer k-points, on the structure relaxed from parallel spins. With the two compared states relaxed and with the full k-points, the best other state whose large spins aren't parallel lies 64 meV per Mn or Ir atom higher. The list leaves out further states, from +98 up.", "The electrons with a U may settle in several states, and this is the lowest that a search found in this cell.", "It is a half-metal, with its gap in the minority spin.", "The crystal comes out as a metal with its U, which suits insulators: a U favours moments, and an order of charges or orbitals that would open a gap can be missed."]}}